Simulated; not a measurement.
{"reaction": "BH2(SiMe3) → BH + SiHMe3", "what": "Reductive elimination of H–SiMe3 from (trimethylsilyl)borane, in the gas", "ligands": {"SiMe3": "trimethylsilyl"}, "about": "Each species is calculated as one uncharged molecule in vacuum, in its lowest form found, whatever its form in a real solid, liquid or vapour. Molecules are chosen to fill series, and some have never been made.", "series": ["Reductive elimination of H–SiMe3 from MH2(SiMe3), in the gas", "Reductive elimination of H–X from BH2X, in the gas"], "method": {"program": "The DFT code, in Gaussian basis sets, with all electrons and scalar relativity (X2C).", "structures": "Shapes, conformers and spins were searched with the learned potential OrbMol-v2. The lowest few of each spin were then relaxed in PBE0-D3(BJ), which also gave the harmonic vibrations. That used x2c-TZVPPall on C and H, and the energies' basis on other atoms.", "energies": "Single points on those structures, each with a search for lower electronic states, in x2c-TZVPPall (quadruple zeta from K on) with added diffuse functions, and with no counterpoise correction. Open shells are unrestricted, and so is a singlet where that lowers it. Each species has the spin that is lowest in ωB97M-V, which is the main method. ωB97M(2) is a double hybrid.", "CCSD(T)": "On restricted Hartree–Fock orbitals, in x2c-TZVPPall, plus MP2's change on going to x2c-QZVPPall with added diffuse functions. Hf to Hg instead have cc-pwCVTZ-PP and cc-pwCVQZ-PP, with core potentials. The valence is correlated, with any shells just under it, and the rest is frozen. It isn't extrapolated to a complete basis.", "thermal_terms": "An ideal gas at 1 bar, of rigid rotors with PBE0-D3(BJ)'s unscaled harmonic vibrations. The entropy of modes under about 100 cm⁻¹ is damped by Grimme's formula. Only one conformer counts, so entropies and free energies of floppy molecules are rough. All the methods share these terms, and the spin–orbit shift.", "charges_and_bond_orders": "Intrinsic charges and spin populations come from the DFT code's own form of intrinsic atomic orbitals, and bond orders are Wiberg–Mayer indices in similar orbitals.", "spin_orbit_coupling": "Only degenerate radicals' first-order lowering is counted, from their PBE0 orbitals, or for a free atom from the DFT code's built-in PBE atom."}, "check_against_measurements": "This reaction counts as unchecked, as the check had too few cases like it. On 16 measured enthalpies of reductive elimination (of H2, CH4, SiH4 or a halogen, mostly from groups 13 and 14), ωB97M-V is off by a mean of 11 kJ/mol (3.7%), and passes the marks that were set beforehand.", "check_of_the_search": "Of 139 random reactions that were searched again, with 2.5 times the effort and other random starts, 0 of 263 species and 2 of 32 saddles came out over 4 kJ/mol lower. The largest fall in a barrier was 41 kJ/mol (13%). The reaction enthalpies moved by a mean of 0.1 kJ/mol (0.04%). That leaves out 1 whose repeat hadn't ended.", "doubts": ["Some of these results are doubtful; see the notes after them."], "products_less_reactants": {"enthalpy_at_298_K_kJ_per_mol": {"ωB97M-V": 312.6, "PBE0-D3(BJ)": 340.4, "r²SCAN-D4": 336.5, "ωB97M(2)": 315.9, "CCSD(T)": 297.5}, "agreement": "The 5 values agree on its sign. They span 43 kJ/mol, or 14% of ωB97M-V's.", "its_parts_kJ_per_mol": {"ωB97M-V electronic energy": 326.1, "spin–orbit shift": 0.0, "PBE0-D3(BJ) zero-point energy": -16.4, "heating to 298 K": 2.8}, "PBE0-D3(BJ)_entropy_at_298_K_J_per_mol_K": 119, "ωB97M-V_Gibbs_energy_at_1_bar_kJ_per_mol": {"298 K": 277, "500 K": 252, "700 K": 228}, "D3(BJ)_dispersion's_part_of_PBE0's_value_kJ_per_mol": 5.8}, "barrier": {"path": "One step, in the reactant's spin, in which a hydrogen moves from the centre to the ligand, which leaves. No other mechanism was searched, and one may be faster.", "no_result": "The learned potential OrbMol-v2 found a saddle point, but neither PBE0-D3(BJ) nor ωB97M-V gave one from it that joins these reactants and products. That doesn't show that there is none."}, "species": [{"species": "BH2(SiMe3)", "name": "(trimethylsilyl)borane", "formula": "C3H11BSi", "spin": "singlet", "starts_relaxed": {"by the learned potential": 24, "by DFT, until clearly higher": 2}, "in_PBE0-D3(BJ)": {"bonds_to_the_centre": [{"ligand": "H", "count": 2, "distances_Å": {"B–H": 1.199}, "bond_order": 0.99, "relaxed_force_constant_N_per_m": 364, "ligand's_intrinsic_charge_e": 0.04}, {"ligand": "SiMe3", "count": 1, "distances_Å": {"B–Si": 2.014}, "bond_order": 0.96, "relaxed_force_constant_N_per_m": 203, "ligand's_intrinsic_charge_e": 0.17}], "angles_degrees": {"H–B–H": [116], "H–B–Si": [122]}, "centre's_charge_e": {"intrinsic": -0.24, "Bader": 0.64}, "dipole_moment_D": 0.53, "highest_filled_level_eV": -7.54, "orbital_gap_eV": 5.45, "zero_point_energy_kJ_per_mol": 342.0, "entropy_at_298_K_J_per_mol_K": 384, "strongest_harmonic_infrared_bands_[cm⁻¹,km/mol]": [[854, 125], [876, 105], [1266, 52], [2559, 102], [2636, 101]], "atoms_Å": "B 0.000 0.000 0.000; H -0.711 0.952 -0.159; H 0.797 0.080 0.892; C 1.140 -1.185 -2.627; Si -0.064 -1.592 -1.231; C 0.499 -3.173 -0.384; C -1.775 -1.858 -1.963; H 0.844 -0.282 -3.164; H 2.156 -1.041 -2.253; H 1.162 -2.010 -3.345; H -0.170 -3.446 0.435; H 0.518 -4.007 -1.090; H 1.502 -3.057 0.031; H -2.508 -2.095 -1.188; H -2.120 -0.963 -2.485; H -1.768 -2.685 -2.677"}}, {"species": "BH", "name": "boron monohydride", "formula": "HB", "spin": "singlet", "spins_tried": ["singlet", "triplet"], "starts_relaxed": {"by the learned potential": 18, "by DFT, until clearly higher": 2}, "in_PBE0-D3(BJ)": {"bonds_to_the_centre": [{"ligand": "H", "count": 1, "distances_Å": {"B–H": 1.234}, "bond_order": 1.0, "relaxed_force_constant_N_per_m": 301, "ligand's_intrinsic_charge_e": 0.01}], "centre's_charge_e": {"intrinsic": -0.01, "Bader": 0.68}, "dipole_moment_D": 1.41, "highest_filled_level_eV": -6.81, "orbital_gap_eV": 4.51, "zero_point_energy_kJ_per_mol": 14.1, "entropy_at_298_K_J_per_mol_K": 172, "strongest_harmonic_infrared_bands_[cm⁻¹,km/mol]": [[2352, 261]], "atoms_Å": "B 0.000 0.000 0.000; H -0.679 0.553 0.870"}}, {"species": "SiHMe3", "name": "trimethylsilane", "formula": "C3H10Si", "smiles": "C[SiH](C)C", "spin": "singlet"}], "notes_on_the_results": {"doubts": ["The DFT code warned of BH in r²SCAN-D4 (unstable start), so that method's value is less sure."]}, "run_times": ["search over shapes, conformers and spins, with the learned potential OrbMol-v2, 3 runs (2 to 16 atoms): 12 to 30 s each on 4 vCPUs (AMD EPYC).", "PBE0-D3(BJ) relaxations and vibrations, in the DFT code, 3 runs (2 to 16 atoms): 19 to 100 s each on 4 vCPUs (AMD EPYC).", "single points in four functionals, with PBE0's charges and bond orders, in the DFT code, 3 runs (2 to 16 atoms): 21 to 67 s each on 4 vCPUs (AMD EPYC).", "CCSD(T) in a triple-zeta basis, and MP2 in a quadruple-zeta one, in the DFT code, 2 runs (14 to 16 atoms): 29 to 55 s each on 16 vCPUs (AMD EPYC, Intel Xeon).", "CCSD(T) in a triple-zeta basis, and MP2 in a quadruple-zeta one, in the DFT code (2 atoms): 8 s on 4 vCPUs (AMD EPYC).", "search for the saddle point, with the learned potential OrbMol-v2 (16 atoms): 200 s on 4 vCPUs (AMD EPYC).", "PBE0-D3(BJ) saddle search and vibrations, in the DFT code (16 atoms): 262 s on 4 vCPUs (AMD EPYC).", "ωB97M-V saddle search, relaxations and vibrations, in the DFT code (16 atoms): 561 s on 8 vCPUs (AMD EPYC)."]}